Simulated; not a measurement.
{"formula": "EuYGe2O7", "space_group": "C2", "property": "refractive index and optical absorption", "method": {"name": "r²SCAN by independent particles, moved to HSE06's gap, without excitons, local fields, phonons or spin–orbit coupling", "program": "dft", "known_error": "We have no test on magnets, and in our tests on 54 other crystals with direct gaps over 1.2 eV, it missed the refractive index measured below the gap by 3% on average."}, "notes": ["Spin–orbit coupling, which is left out, splits a partly filled f shell, and may change the gap and this spectrum markedly.", "The onsets share the error of HSE06's gap. We have no test on trivalent europium, whose empty 4f level may set the gap, and in our tests on three chalcogenides of divalent europium, whose gaps start from 4f levels, HSE06 was 1 to 1.5 eV narrower than the measured gap.", "Coordinates of k are in the reciprocal axes of the conventional cell.", "The remaining notes are on the crystal's structure and ground state.", "r²SCAN puts Eu's filled 4f levels too high, which narrows the gap of a compound of divalent Eu or closes it, and its volume can be 5% too small. It also binds trivalent Eu too weakly, by about 0.6 eV for each Eu atom beyond its usual error, in our test against measurement.", "Beside the open 4f shell of trivalent Ce, Eu or Yb, the gap in r²SCAN usually opens at the 4f levels, and was 4 to 8 times too narrow in our tests on five oxides.", "r²SCAN can choose the wrong magnetic order, or give one to a crystal that really has none."], "caution": "Some of these results are doubtful; see the notes after them.", "values": {"refractive_index_at_long_wavelengths": 1.73, "electronic_permittivity": 3.01, "refractive_index_at_589_nm": 1.76, "refractive_index_at_589_nm_by_polarisation": {"at 14° from c": 1.73, "at 26° from a": 1.77, "along b": 1.77}, "birefringence_at_long_wavelengths": 0.043, "birefringence_at_589_nm": 0.046, "abbe_number": 37, "onset_of_direct_absorption_at_1_per_μm_eV": 3.6, "onset_above_band_gap_eV": 0.06, "onset_of_direct_absorption_at_10_per_μm_eV": 8.44, "direct_absorption_at_589_nm_per_μm": 0, "efficiency_of_an_ideal_solar_cell_0.5_μm_thick_by_direct_absorption_percent": 0.8}, "structure": {"cell": {"a": 7.083, "b": 9.267, "c": 4.928, "beta": 102.06}, "sites": [["Eu", "2a", 0, 0, 0], ["Y", "2a", 0, 0.6114, 0], ["Ge", "4c", 0.2238, 0.2998, 0.4105], ["O", "2b", 0, 0.2655, 0.5], ["O", "4c", 0.1072, 0.8045, 0.276], ["O", "4c", 0.226, 0.4577, 0.2173], ["O", "4c", 0.2508, 0.6469, 0.7878]], "relaxed_in": "r²SCAN", "starting_structure": "a calculated one from the Alexandria database"}, "ground_state": {"method": "r²SCAN", "program": "dft", "energy_above_hull_meV_per_atom": 28, "magnetic_order": "ferromagnetic", "kind_of_order_is_decided_in_this_method": false}, "notes_on_the_results": {"notes": ["Every transition is moved up by 2.91 eV, which makes the least direct gap 3.60 eV, as in HSE06. The band gap in HSE06 is 3.54 eV, and without phonons nothing is absorbed between the two.", "The transition across r²SCAN's least direct gap, at the zone-boundary point k = (0, 0, 0.5), is forbidden or nearly so: its Kane energy 2|p|²/m is under 0.01 eV. No transition at that point up to 3.0 eV higher has a mean Kane energy of 1 eV.", "The polarisations' onsets lie close together: their spread, from where one reaches 1 per μm to where all do, is 0.02 eV.", "Up to 11 eV, the mean ε₂, smoothed by 0.1 eV, has peaks of 0.52 at 3.7 eV and 0.62 at 4.4 eV.", "The shift exceeds the gap that it corrects, so the strength of the absorption near the edge is uncertain. Where that absorption is strong, the index is uncertain too, even at long wavelengths. In a magnet one shift for all transitions is crude, and those within an ion's own shell, which colour many such crystals, are missing. r²SCAN misplaces the f levels of Eu, so the transitions from or to them are unreliable.", "The remaining notes are on the crystal's structure and ground state.", "Its Eu has a moment of about 6 μB, which marks it as trivalent, or nearly so. The real trivalent ion has no moment in its ground state, since its orbital moment, which is left out here, cancels its spin. r²SCAN also puts its one empty majority-spin 4f level at or just above the Fermi level, which closes any real gap or makes it far too narrow.", "The magnetic order is undecided, since the lowest states are too close to rank with confidence.", "The gap depends on the order: in r²SCAN and on the same k-points, another state, with opposed spins and no net moment, has a gap that is 0.06 eV wider."]}, "run_times": {"this_property": ["HSE06 single point with band energies (11 atoms, 54 k-points, bands at 5 k-points, spin-polarised): 42 s on 16 vCPUs (Intel Xeon).", "r²SCAN single point with independent-particle optics (11 atoms, 288 k-points, 104 bands, k·p interpolation between the k-points, spin-polarised): 86 s on 16 vCPUs (AMD EPYC).", "r²SCAN single point with independent-particle optics (11 atoms, 288 k-points, 1 k-point for the optics, 32 empty bands, spin-polarised): 55 s on 16 vCPUs (AMD EPYC).", "Together these used 49 vCPU-minutes."]}}